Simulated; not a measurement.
{"film": "amorphous Sn–Zn oxide (Sn:Zn = 1:2)", "defect": "an oxygen vacancy", "series": "Oxygen vacancies in amorphous Sn–Zn oxide (Sn:Zn = 1:2), from site to site", "method": "Plane-wave PAW DFT in our DFT code, at the one k-point (¼, ¼, ¼) and at the film's own fixed lattice. r²SCAN found the structures, with the middle of a smooth cutoff at 330 eV in the searches and then at 540 eV. HSE06, DD-PBE0 and HISS are single points at those structures, at 510 eV. DD-PBE0 has 1/ε∞ = 0.269 of exact exchange, by the film's calculated ε∞, and HISS is a double range-separated hybrid. An even number of electrons was relaxed without spin, and then tested for a lower magnetic state in r²SCAN, but in the hybrids only at saddles with a narrow gap. \"HSE06, relaxed\" is no single point, but has each structure converged again in HSE06. At each charge DFT relaxed starting structures about the site, and for a full shell that stayed there a learned potential proposed more. The lowest form at the site was taken, which needn't be the lowest in the cell. Where hops were searched, it then settled, step by step, into any lower minimum that it reaches with its electrons kept, either over less than 0.2 eV or, if that minimum is no hop away, by a way no higher than its lowest hop. Values are for the settled form unless they say otherwise. A vacancy lies at that O site of the perfect film which is left over when all O are matched to those by the least movement, so it can move while trapped electrons stay on some of the same metals. An ionised one often settles at another site, and its main level then includes that move. Annealing, which wasn't done, would let an ionised one find lower sites and the glass close up further about it, and so raise its levels. Where no other start held two electrons, some moved metals or an O by 1 to 3 Å to make room for them, and how fast such a form arises is unknown. A formation energy has the Fermi level at the conduction edge, counts O from ½O₂ and H from ½H₂ at rest, and has Kumagai and Oba's correction for a charge's images. A level (q/q′) is the Fermi level at which those charges tie. Levels are counted from the same method's conduction edge in the perfect cell, with its atoms at rest, so a negative one is in the gap and a positive one in the band. That edge is at Γ, from a 2×2×2 mesh. Electrons that spread over more than a quarter of the atoms are the band's, and give no value. Atoms' shares and charges, lengths and harmonic wavenumbers are r²SCAN's. A free energy adds the ideal gas and three modes for each atom that comes or goes, and no other change in the film's vibrations or edges. To see whether the glass itself had relaxed, each full shell's form was undone, with any missing O put back in the best of up to 25 holes. A form one hop away wasn't, and may include such a gain. It's the end of one of the lowest few hops, and others may end lower. A metal counts as bonded to O and to H within 2.6 and 2.35 Å for Sn and 2.5 and 2.25 Å for Zn. A bond to O is broken or made if it passes that by 0.15 Å on both sides. Coordinates are in Å from the O, the vacant site, the H or the middle of two H.", "film's_making": "The film is modelled by 6 cubic and periodic cells of 154 atoms, with no surface and no hydrogen of their own. They're fully oxidised (Sn at +4, Zn at +2), so no cation dopes them, and they have no carriers. A learned potential cooled each from a melt, at 30 K/ps from 1,900 to 700 K, at no pressure. Its cations began mixed at random, and cells so small can't show whether they would separate. 1 more of this film's cells was dropped for beginning to crystallise. r²SCAN relaxed the cells to zero pressure, though a cube keeps a shear stress, mostly of 1 to 2 GPa, and aged them: it put a vacancy (neutral, and +2) or a proton at each O, or a hydride beside each metal atom, relaxed, undid that and relaxed again, and kept forms that were over 0.04 eV lower with no O–O or metal–metal bond. A wider search can still find lower ones. A sputtered or ALD film isn't made so, and its structure may differ.", "known_errors": "A random sample of defects was repeated, across some tens of amorphous oxides of In or Sn with various other cations. At the same structures, 34 r²SCAN levels differed in VASP by 0.03 eV, and 70 formation energies by 0.05 (root mean squares; 2 and 4% of the gap). From each method's conduction edge, 136 levels lay on average 0.53 eV higher in r²SCAN than in the RPA with G₀W₀'s edge, and 0.38 higher in HSE06 (20 and 14% of G₀W₀'s gap). DD-PBE0's and HISS's differed from the RPA's by 2 and 4% of it (root mean squares), though their gaps are 19 and 23% wider. None of those was a one-electron level, or that of a hydroxyl's own search. The following tests are of the same methods in amorphous In–Ga–Zn oxides, and not in this film. At 34 sites r²SCAN's search was repeated with twice the effort and another seed. Of their 60 forms, 49 kept their energy within 0.05 eV. Seven came out lower, by up to 0.4 eV (about 30% of r²SCAN's gap), and four higher, by up to 0.75. Forms in five compositions were relaxed again in cells eight times as large, in r²SCAN at the lower cutoff and with no new search. Some bare vacancies then gave their electrons to the band, and fell by 0.4 to 1.5 eV (30% of r²SCAN's gap or more), so the small cell can hold forms that a film wouldn't. They were all three neutral ones whose filled level lay within 0.3 eV of the conduction edge, three of 13 from there to 0.7, and seven of nine at +1 within 0.6, but none of 13 deeper forms. With electrons kept at the defect, 39 levels moved by 0.05 eV (root mean square; 4% of that gap), and 81 formation energies by 0.06, but 20 others, in which more than five atoms move over 0.5 Å, by 0.18 (15%). Where the ionised vacancy barely stays at its site, how far it settles depends on the search. ", "lab_check": "Nothing that this method gives for defects in this film has been checked against measurements. Against six measured amorphous oxides with Sn or Mg, HSE06's gaps were on average 31% too narrow, and HISS's and DD-PBE0's 12 and 15% off (root mean squares). What follows is of the same method in oxides of In, Ga and Zn alone. We found no measured thermodynamic level or formation energy of this defect in an amorphous film, so those and their trends with composition are unchecked. In crystalline ZnO, each method makes the vacancy deep, with no stable +1 charge, as is observed. Its filled level's depth there was 32% (1.0 eV) less than its absorption peak's energy in HSE06, which misses our bar of 0.8 eV, and 9 to 11% less in DD-PBE0 and HISS. With no bar set, 53 neutral vacancies' filled levels in amorphous InGaZnO₄ were compared with the mean optical depths of states in two sorts of transistor, which were put down to vacancies only by comparison with DFT. On average HSE06's were 17 and 31% too shallow, DD-PBE0's 36 and 13% too deep, and HISS's within 15%. HSE06's gap of amorphous InGaZnO₄ is 21% under measured ones, and DD-PBE0's and HISS's are 8 to 9% over.", "cell": {"atoms": "Sn22 Zn44 O88", "side_Å": 12.43, "film's_density_g/cm³": 5.98}, "site": "cell 3, site 103 (Sn2Zn), an O that was chosen at random, apart from its cell's others", "that_O_in_the_perfect_film": {"its_metals_(and_how_many_O_each_has)": "Zn at 1.97 Å (4 O), Sn at 1.97 Å (5 O), Sn at 2.05 Å (6 O)", "Bader_charge_e": -1.29, "electron's_potential_energy_over_the_mean_at_O_eV": -0.21, "atoms_within_3.5_Å_xyz": "O 0.00 0.00 0.00; Zn -0.43 -1.91 0.16; Sn -1.07 0.85 -1.42; Sn 0.51 0.37 1.95; O 0.36 -1.63 1.92; O -1.33 -0.86 -2.37; O 1.75 1.79 1.39; O -0.67 2.73 -0.61; O 0.61 -2.50 -1.45; O -1.74 1.54 1.95; O -2.83 1.13 -0.47; Zn 1.32 3.02 0.05; O -2.78 -1.28 1.52"}, "cell's_gap_eV": {"r²SCAN": 1.36, "HSE06": 2.47, "DD-PBE0": 3.35, "HISS": 3.37, "HSE06, relaxed": 2.56}, "calculated_static_permittivity_in_the_correction": 14.5, "charges": [{"charge": "+2", "starting_structures": "27, of which 5 went to another place or bonding", "has_settled_at_another_O_site": {"its_metals_(and_how_many_O_each_has)": "Sn at 2.02 Å (5 O), Sn at 2.05 Å (6 O), Sn at 2.21 Å (6 O)", "Bader_charge_e": -1.29, "electron's_potential_energy_over_the_mean_at_O_eV": -0.29}, "from_the_chosen_site_Å": 3.08, "film's_change": {"furthest_move": "O by 2.26 Å", "move_over_0.5_Å": "7 O, 3 Zn and 3 Sn", "bonds_broken": "5 Sn–O and 4 Zn–O", "bonds_made": "2 Sn–O and 4 Zn–O"}, "atoms_within_3.5_Å_xyz": "O -0.72 -0.08 -1.60; Sn 1.27 -0.31 -1.20; O 1.35 1.54 -0.33; O 1.82 -1.20 0.47; Sn -0.28 2.36 0.50; O -1.55 1.20 1.52; Sn -0.89 -0.57 2.30; O -2.04 -1.50 0.90; Zn -2.11 -1.44 -1.03; O 0.93 0.36 2.60; O 0.05 -2.32 2.30; O 1.58 -2.09 -2.05", "formation_energy_eV": {"r²SCAN": 3.03, "HSE06": 3.17, "DD-PBE0": 3.95, "HISS": 4.14, "HSE06, relaxed": 3.24}, "of_which_the_images'_correction_in_r²SCAN_eV": 0.37, "a_lower_form_one_hop_away": {"hop": "the vacancy moves", "barrier_in_r²SCAN_eV": 0.34, "formation_energy_eV": {"r²SCAN": 2.66, "HSE06": 2.91, "DD-PBE0": 3.7, "HISS": 3.97, "HSE06, relaxed": 3.0}}, "formation_energy_at_the_chosen_site,_before_it_settles_eV": {"r²SCAN": 3.55, "HSE06": 3.87, "DD-PBE0": 4.67, "HISS": 5.02, "HSE06, relaxed": 3.94}}, {"charge": "+1", "starting_structures": "5, of which 2 gave electrons to the conduction band", "trapped_electrons": {"of_the_highest_filled_level": "Sn with 4 O has 30% (and gains 0.61 e), Zn with 3 O has 6% (and gains 0.08 e)", "closest_of_those_metals": "Sn–Zn at 3.13 Å, against 3.24 in the perfect film"}, "film's_change": {"furthest_move": "O by 0.35 Å"}, "trapped_electrons'_Kohn–Sham_level_eV": {"r²SCAN": -1.22, "HSE06": -1.97, "DD-PBE0": -2.81, "HISS": -2.71, "HSE06, relaxed": -1.84}, "formation_energy_eV": {"r²SCAN": 3.99, "HSE06": 4.08, "DD-PBE0": 4.52, "HISS": 4.91, "HSE06, relaxed": 4.09}, "of_which_the_images'_correction_in_r²SCAN_eV": 0.11}, {"charge": "0", "starting_structures": "33, of which 5 gave electrons to the conduction band", "trapped_electrons": {"of_the_highest_filled_level": "Sn with 4 O has 25% (and gains 0.95 e), Zn with 3 O has 8% (and gains 0.15 e)", "closest_of_those_metals": "Sn–Zn at 2.79 Å, against 3.24 in the perfect film"}, "film's_change": {"furthest_move": "Sn by 0.44 Å"}, "atoms_within_3.5_Å_xyz": "Sn -0.77 0.64 -1.18; Zn -0.48 -1.82 0.11; Sn 0.43 0.47 2.16; O 0.27 -1.48 1.85; O 1.71 1.66 1.28; O -0.63 2.76 -0.55; O 0.62 -2.45 -1.41; O -1.35 -0.90 -2.41; O -2.69 1.08 -0.40; O -1.57 1.40 2.09; Zn 1.32 3.02 0.05; O -2.79 -1.29 1.51; O -0.46 1.63 -2.98", "trapped_electrons'_Kohn–Sham_level_eV": {"r²SCAN": -0.93, "HSE06": -1.62, "DD-PBE0": -2.43, "HISS": -2.22, "HSE06, relaxed": -1.61}, "formation_energy_eV": {"r²SCAN": 3.31, "HSE06": 3.12, "DD-PBE0": 3.17, "HISS": 3.55, "HSE06, relaxed": 3.11}, "a_lower_form_one_hop_away": {"hop": "the vacancy moves", "barrier_in_r²SCAN_eV": 1.39, "formation_energy_eV": {"r²SCAN": 2.77, "HSE06": 2.54, "DD-PBE0": 2.58, "HISS": 2.91, "HSE06, relaxed": 2.54}}}], "level_(+2/0)_from_the_conduction_edge_eV": {"r²SCAN": 0.14, "HSE06": -0.02, "DD-PBE0": -0.39, "HISS": -0.3, "HSE06, relaxed": -0.07}, "that_level_with_the_lower_forms_one_hop_away_eV": {"r²SCAN": 0.06, "HSE06": -0.19, "DD-PBE0": -0.56, "HISS": -0.53, "HSE06, relaxed": -0.23}, "stable_charge_at_the_conduction_edge,_before_any_hop": {"r²SCAN": "+2", "HSE06": "0", "DD-PBE0": "0", "HISS": "0", "HSE06, relaxed": "0"}, "those_methods_agree_on_it": false, "levels_with_every_charge_at_the_chosen_site_eV": {"(+2/0)": {"r²SCAN": -0.12, "HSE06": -0.37, "DD-PBE0": -0.75, "HISS": -0.73, "HSE06, relaxed": -0.41}, "(+2/+1)": {"r²SCAN": 0.44, "HSE06": 0.21, "DD-PBE0": -0.16, "HISS": -0.11, "HSE06, relaxed": 0.15}, "(+1/0)": {"r²SCAN": -0.68, "HSE06": -0.96, "DD-PBE0": -1.35, "HISS": -1.36, "HSE06, relaxed": -0.98}}, "correlation_energy_U_there,_the_second_electron's_level_less_the_first's_eV": {"r²SCAN": -1.12, "HSE06": -1.18, "DD-PBE0": -1.19, "HISS": -1.25, "HSE06, relaxed": -1.13}, "note_on_the_runs": "A run of rough relaxations has up to four, with the time of all and the steps of the longest.", "run_times": ["rough r²SCAN relaxations of a search, in our DFT code, 44 runs (153 to 154 atoms): 61 to 2,268 s each on 4 vCPUs (AMD EPYC, Intel Xeon).", "relaxations with a learned potential, and not DFT, 2 runs (153 atoms): 6 to 9 s each on one shared H100.", "r²SCAN relaxation and single point, in our DFT code, 5 runs (153 to 154 atoms): 145 to 1,183 s each on 8 vCPUs (AMD EPYC, Intel Xeon).", "single points in HSE06, DD-PBE0, HISS, with the search for lower states, in our DFT code, 5 runs (153 to 154 atoms): 46 to 124 s each on one H100.", "HSE06 relaxation and single point, in our DFT code, 5 runs (153 to 154 atoms): 22 to 59 s each on one H100.", "the molecule O₂ in each method, in our DFT code (2 atoms): 188 s on 8 vCPUs (Intel Xeon).", "r²SCAN force constants by finite differences, in our DFT code (154 atoms): 318 s on 8 vCPUs (Intel Xeon).", "single points in r²SCAN, HSE06, DD-PBE0, HISS, with the search for lower states, in our DFT code (154 atoms): 2,688 s on 32 vCPUs (Intel Xeon).", "single points in HSE06, with the search for lower states, in our DFT code (154 atoms): 1,592 s on 32 vCPUs (Intel Xeon)."]}